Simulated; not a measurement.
{"formula": "BaOs2P2", "space_group": "I4/mmm", "property": "Bader charges", "method": {"name": "r²SCAN, with Bader's analysis of the density", "program": "our DFT code", "known_error": "In our tests on over 100 crystals, our DFT code's and VASP's mean charges of an element differed by 0.01 e in the median, and by about 0.3 e at most, in perchlorates, where our DFT code's match a calculation with all the electrons."}, "notes": ["A Bader charge is not an oxidation state: in a salt it's usually smaller, and in an alloy it also counts how the atoms share the space.", "Our own script averages the atoms' charges, and gives any maximum of the density on a bond between two like atoms of a non-metal or metalloid to those atoms.", "Electrons between the atoms, as in an electride, count as an atom's unless the density has a maximum there.", "The values leave out spin–orbit coupling."], "structure": {"cell": {"a": 4.052, "c": 12.276}, "sites": [["Ba", "2a", 0, 0, 0], ["Os", "4d", 0, 0.5, 0.25], ["P", "4e", 0, 0, 0.3435]], "relaxed_in": "r²SCAN", "starting_structure": "a calculated one from the Materials Project"}, "values": {"mean_charges_e": {"Ba": 1.35, "Os": -0.21, "P": -0.46}, "mean_basin_volumes_Å3": {"Ba": 25.8, "Os": 18.7, "P": 18.8}}, "ground_state": {"method": "r²SCAN", "program": "our DFT code", "energy_above_hull_meV_per_atom": 0, "magnetic_order": "none"}, "run_times": {"this_property": ["Our DFT code, r²SCAN single point with Bader charges (5 atoms, 864 k-points): 18 s on 4 vCPUs (AMD EPYC)."]}}